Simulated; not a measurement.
{"formula": "Ti12ZnAl3", "space_group": "P4/mmm", "property": "plasma frequency and Fermi velocity", "method": {"name": "r²SCAN", "program": "The DFT code and BoltzTraP2 26.3.1", "known_error": "In our tests on 28 metals, its plasma frequencies missed the measured ones by 13% in the median and were mostly too high, most of all in the magnets Fe and FeSn, at 1.7 and 2.6 times the measured."}, "notes": ["BoltzTraP2 interpolated the bands from 3570 irreducible k-points. The sums over the Fermi surface are at 300 K, without spin–orbit coupling. The plasma frequency is Drude's, unscreened. All electrons are taken to have one mean free path λ, which isn't calculated. Correlations that make electrons heavier are left out.", "These are the figures of the magnetic order that is given, and can change much with that order."], "caution": "The crystal's structure or ground state is in some doubt; see the notes after the results.", "values": {"plasma_frequency_eV": 2.42, "rms_fermi_velocity_1e5_m_per_s": 1.98, "resistivity_times_mean_free_path_1e-16_ohm_m2": 18.3, "lowest_plasma_frequency_eV": 2.31, "highest_plasma_frequency_eV": 2.61, "resistivity_times_mean_free_path_along_best_axis_1e-16_ohm_m2": 16.4, "resistivity_times_mean_free_path_along_worst_axis_1e-16_ohm_m2": 19.4}, "structure": {"cell": {"a": 4.048, "c": 16.091}, "sites": [["Ti", "1a", 0, 0, 0], ["Ti", "1b", 0, 0, 0.5], ["Ti", "2g", 0, 0, 0.2476], ["Ti", "4i", 0, 0.5, 0.1241], ["Ti", "4i", 0, 0.5, 0.3746], ["Zn", "1c", 0.5, 0.5, 0], ["Al", "1d", 0.5, 0.5, 0.5], ["Al", "2h", 0.5, 0.5, 0.2485]], "relaxed_in": "r²SCAN", "starting_structure": "a calculated one from the Alexandria database"}, "ground_state": {"method": "r²SCAN", "program": "dft", "energy_above_hull_meV_per_atom": 23, "magnetic_order": "antiferromagnetic"}, "notes_on_the_results": {"notes": ["The plasma frequency is 2.31 eV in the ab plane and 2.61 along c, with a root mean square of 2.42. On their own k-mesh, these sums have 0.93 states per eV and atom at the Fermi level.", "The resistivity times λ is 19.4 × 10⁻¹⁶ Ω m² in the ab plane and 16.4 along c, with a harmonic mean of 18.3.", "The remaining notes are on the crystal's structure and ground state.", "DFT often gives a metal weak moments that the real one lacks, so this one's may not be real."]}, "run_times": {"this_property": ["r²SCAN single point with band energies, 18 runs (16 atoms, 864 k-points, spin-polarised): from 59 s (bands at 90 k-points) to 2.5 min (bands at 320 k-points) on 16 vCPUs (AMD EPYC), summing to 32 min.", "BoltzTraP2, band interpolation and Boltzmann transport, 5 runs (16 atoms, 26 bands): from 5 s (90 irreducible k-points) to 28 s (1,309 irreducible k-points) on 4 vCPUs (AMD EPYC), summing to 55 s.", "BoltzTraP2, band interpolation and Boltzmann transport (16 atoms, 26 bands, 3,570 irreducible k-points): 1.9 min on 32 vCPUs (AMD EPYC).", "Together these used 9.6 vCPU-hours."]}}